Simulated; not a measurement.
{"material": "amorphous Ti₃₀Mg₂₈Zr₂₃N₁₉", "nominal_atomic_percent": {"Mg": 28.0, "N": 19.0, "Ti": 30.0, "Zr": 23.0}, "how_its_cells_were_made": "The learned potential PET-MAD-S 1.6 cooled 6 melts of about 100 atoms (starting temperature 2900 to 3400 K) at 64 to 580 K/ps, with its pressure corrected to DFT's, to 45% of their starting temperature, and then to 300 K in a few ps. VASP, in r²SCAN at one k-point, without spin, then relaxed each glass's atoms and volume at 0 K. Springs keep nitrogen atoms from pairing while a cell is hot, so a real melt might lose that nitrogen as gas. So fast a quench leaves more disorder than a real glass has, and the composition may really crystallise or unmix.", "cell": "Number 3 of 6. One cell's values scatter about the glass's.", "atoms_in_the_cell": {"Mg": 27, "N": 18, "Ti": 29, "Zr": 22}, "structure": {"method": "A learned potential's quench, relaxed in r²SCAN by VASP.", "cubic_cell_side_angstrom": 11.938, "positions_angstrom": {"Mg": [[10.58, 6.17, 8.6], [6.0, 4.31, 6.71], [6.85, 7.12, 6.5], [4.5, 6.07, 8.61], [5.09, 3.18, 9.25], [7.46, 5.36, 9.0], [8.78, 0.21, 3.25], [6.22, 11.29, 4.86], [10.77, 2.64, 4.1], [11.65, 5.85, 3.57], [9.52, 2.31, 0.82], [7.75, 1.87, 9.86], [2.69, 5.85, 6.38], [0.17, 4.27, 6.46], [10.88, 9.02, 8.38], [9.18, 4.93, 6.23], [7.89, 2.24, 5.17], [0.49, 2.28, 1.59], [11.86, 7.3, 6.15], [0.82, 2.69, 8.87], [4.84, 3.24, 4.62], [1.58, 5.55, 9.12], [10.13, 2.06, 7.39], [9.89, 3.77, 9.89], [9.03, 7.21, 4.24], [9.36, 4.81, 2.09], [1.98, 1.5, 11.11]], "N": [[8.72, 8.28, 0.71], [1.39, 9.54, 3.62], [5.91, 11.08, 11.84], [4.08, 9.75, 7.78], [6.45, 9.14, 5.76], [3.6, 10.01, 1.63], [10.95, 10.78, 9.71], [7.38, 1.99, 0.21], [1.74, 5.75, 11.3], [10.08, 10.61, 6.93], [11.73, 9.31, 0.26], [2.42, 11.67, 4.89], [4.81, 8.33, 11.52], [4.56, 1.0, 1.94], [7.07, 4.53, 2.09], [5.0, 3.35, 0.74], [8.05, 10.22, 10.43], [4.18, 8.17, 3.96]], "Ti": [[6.11, 10.16, 7.43], [4.36, 8.6, 6.0], [7.71, 8.62, 9.18], [3.6, 11.24, 6.4], [4.95, 5.06, 1.89], [3.04, 7.37, 11.08], [6.22, 8.47, 3.92], [4.56, 6.16, 4.31], [6.29, 11.09, 9.86], [10.69, 11.67, 5.49], [2.82, 11.85, 1.33], [3.25, 2.69, 7.07], [3.37, 10.1, 3.71], [8.54, 9.55, 2.24], [7.06, 4.95, 3.97], [9.86, 9.6, 11.13], [6.85, 9.07, 11.8], [4.32, 8.09, 1.73], [10.68, 7.91, 1.4], [3.71, 0.9, 3.81], [3.35, 2.71, 1.75], [1.54, 9.23, 1.54], [5.76, 6.61, 11.25], [8.53, 9.67, 5.99], [0.8, 10.33, 10.72], [2.17, 7.71, 4.06], [4.07, 10.18, 11.56], [4.91, 8.77, 9.4], [1.2, 10.12, 5.68]], "Zr": [[8.99, 11.24, 8.66], [2.16, 8.84, 8.29], [2.05, 6.13, 1.61], [2.05, 3.92, 4.04], [6.95, 4.11, 11.86], [5.63, 11.01, 2.0], [10.94, 0.82, 10.62], [1.22, 1.32, 5.82], [6.44, 2.29, 2.21], [0.34, 11.57, 8.1], [9.0, 6.68, 11.2], [0.92, 11.81, 3.33], [11.17, 9.27, 3.74], [3.56, 11.76, 9.03], [11.01, 11.17, 1.27], [5.19, 1.29, 11.7], [11.87, 4.62, 11.86], [7.3, 6.82, 1.75], [8.07, 11.82, 0.12], [0.28, 7.45, 11.07], [5.91, 1.09, 7.37], [3.46, 4.35, 11.37]]}}, "density": {"method": "The volume that VASP's r²SCAN gave after the learned potential's quench.", "known_error": "Against 31 measured amorphous metals it was 3% high on average, and its root-mean-square error in a change was 9%.", "g_per_cm3": 4.2}, "resistivity": {"method": "Calculated by the Kubo–Greenwood formula, in r²SCAN without spin, by our plane-wave PAW DFT code, at 500 eV on a shifted 3×3×3 mesh. The formula's delta function is broadened to a half-width of 0.1 eV at 1/e of its height. The conductivity is averaged over the axes. The structure is VASP's relaxed one, with no thermal motion, so the temperature enters only by the Fermi function. Spin–orbit coupling, localisation beyond the cell, and a real sample's impurities, voids and surfaces are left out.", "known_error": "It narrowly missed our bar on 93 measured amorphous metals with under 40% of Mn, Fe and Co. It was about 10% low on average, and the root-mean-square error of the logarithm was 26% (32% among films), against 53% for one constant. By a split made afterwards, the 71 that are based on transition metals give 21% against 28%, with 83% of clearly different pairs in the right order, where our bar is 85%. All ten that measure over 300 µΩ cm came out at 0.4 to 0.7 of that. Only one of the 93 held nitrogen, and none was a boride or phosphide of an early transition metal.", "cautions": ["Some of these results are doubtful; see the notes after them."], "at_300_k_microohm_cm": 216.0, "at_other_broadenings_microohm_cm": {"0.05 eV": 233.0, "0.2 eV": 201.0, "0.4 eV": 200.0}, "notes_on_the_results": {"cautions": ["In this cell, Bragg reflections are stronger than in most of our glasses, and such partial order can lower the resistivity.", "The ten checked alloys that were calculated at over 200 µΩ cm came out at 0.5 to 1.4 of their measured values, and mostly too low."]}}, "density_of_states": {"method": "Our sums over the same levels, in r²SCAN without spin, by our plane-wave PAW DFT code, each broadened by exp(−x²/s²) with s = 0.15 eV, and counting both spins.", "known_error": "It wasn't checked against measurements. A measured Sommerfeld coefficient is larger than the bare one, by the electrons' coupling to vibrations and spins.", "at_the_fermi_level_per_ev_and_atom": 0.71}, "run_times": ["r²SCAN ground state and Kubo–Greenwood sums in our DFT code (96 atoms): 199 s on 16 vCPUs (AMD EPYC)."]}